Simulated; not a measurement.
{"formula": "YAlO3", "space_group": "Pnma", "property": "the elastic constants, and the bulk, shear and Young's moduli", "method": {"name": "small strains, starting from the crystal as relaxed in rVV10", "program": "VASP 6.6.1", "run_in": "rVV10", "as_run": ["VASP strained the relaxed crystal, in rVV10."], "in_general": "The cell is strained slightly along each independent direction, its atoms are relaxed, and the elastic constants are read from the stresses, in the ground state's own method and magnetic order. The moduli are Hill's means for a dense polycrystal at 0 K. They say how a perfect crystal gives at first, and nothing of when it yields or breaks. Our DFT code, VASP or ABINIT gives the forces and stresses, and our own scripts fit the constants to them. Outside our DFT code they also relax the atoms, and they correct VASP's stress for its cutoff."}, "notes": ["VASP strained the relaxed crystal, in rVV10."], "values": {"bulk_modulus_in_GPa": 190, "shear_modulus_in_GPa": 111, "Young's_modulus_in_GPa": 278}, "structure": {"cell": {"a": 5.396, "b": 7.467, "c": 5.237}, "sites": [["Y", "4c", 0.0536, 0.25, 0.4877], ["Al", "4a", 0, 0, 0], ["O", "4c", 0.4765, 0.25, 0.5871], ["O", "8d", 0.2054, 0.5458, 0.7049]], "relaxed_in": "rVV10", "starting_structure": "a calculated one from the Materials Project"}, "notes_on_the_results": {"notes": ["Elastic constants in GPa (atoms relaxed under strains of about 1%, x along a and y in the plane of a and b): C₁₁ = 291, C₁₂ = 128, C₁₃ = 116, C₂₂ = 315, C₂₃ = 136, C₃₃ = 353, C₄₄ = 129, C₅₅ = 91.0, C₆₆ = 153.", "A polycrystal, by Hill's mean: bulk modulus 190 GPa, shear modulus 111 GPa, Young's modulus 278 GPa, Poisson's ratio 0.26."]}, "run_times": {"this_calculation": ["The learned potential PET-OMat, finite-difference Hessian to precondition DFT's relaxation, 7 runs (20 atoms): 9 to 11 s each on 4 vCPUs, summing to 70 s.", "VASP, rVV10 relaxation in a fixed cell for the elastic constants, 7 runs (20 atoms, 96 k-points): from 2.5 min (4 steps) to 8.9 min (6 steps) on 32 vCPUs, summing to 44 min.", "Together these used 24 vCPU-hours."]}}